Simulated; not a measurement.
{"formula": "PdGa5", "space_group": "I4/mcm", "property": "relaxed structure and formation energy", "method": {"name": "r²SCAN", "program": "dft", "known_error": "On alloys and other crystals with few anions or none in our tests, it missed measured formation enthalpies by 0.05 eV per atom and volumes by 1.5% on average. Its competing phases and elements may have used one too. Put on one zero, their energies agreed within 0.13 meV per atom in nine of ten, but about one magnetic run in fifty ended in another state."}, "notes": ["A learned potential took the relaxation's first steps, and DFT finished it. No distortion of lower symmetry was looked for, except any that an order of spins or orbitals brings, so the crystal may be unstable against one.", "The hull is built from a list of measured and predicted phases of these elements, in the same method. Most of those were relaxed by a learned potential and then loosely by DFT, which in a few left the potential's cell as it was.", "In our tests the cohesive energies of 22 transition metals missed by 0.4 eV per atom on average, and a compound carries its elements' errors in proportion.", "The states at the Fermi level are averaged over about 0.1 eV.", "A label such as Ga1 counts that element's sites, in the structure's order.", "Our list of phases has no other structure of this formula, so none was compared."], "structure": {"cell": {"a": 6.434, "c": 9.916}, "sites": [["Pd", "4a", 0, 0, 0.25], ["Ga", "4c", 0, 0, 0], ["Ga", "16l", 0.1453, 0.6453, 0.1395]], "relaxed_in": "r²SCAN", "before_relaxation": {"source": "a measured one from the Crystallography Open Database", "space_group": "I4/mcm", "cell": {"a": 6.448, "c": 10.003}, "sites": [["Pd", "4a", 0, 0, 0.25], ["Ga", "4c", 0, 0, 0], ["Ga", "16l", 0.15, 0.65, 0.14]]}}, "values": {"formation_energy_eV_per_atom": -0.22, "energy_above_hull_meV_per_atom": 12, "cohesive_energy_eV_per_atom": 3.27, "band_gap_eV": 0.0, "states_at_fermi_level_per_eV_per_atom": 0.2, "unenhanced_sommerfeld_coefficient_mJ_per_K2_per_mol_of_atoms": 0.46, "density_g_per_cm3": 7.36, "volume_Å3_per_atom": 17.1, "magnetic_order": "none", "dimensions_of_bonding": 3, "is_polar": false, "nearest_neighbours_Å": {"Pd–Ga": 2.48, "Ga–Ga": 2.64}, "neighbours": {"Pd": "10 Ga (2 at 2.48 and 8 at 2.70 Å)", "Ga1": "2 Pd at 2.48 Å (180° apart) and 8 Ga at 2.83 Å", "Ga2": "7 Ga at 2.64 to 2.90 Å and 2 Pd at 2.70 Å"}, "lowest_mixture_of_other_formulas": [{"formula": "Pd3Ga7", "space_group": "Im-3m", "share_of_atoms": 0.556, "formation_energy_eV_per_atom": -0.418, "structure_is_from": "the Materials Project"}, {"formula": "Ga", "share_of_atoms": 0.444}], "energy_above_that_mixture_meV_per_atom": 12}, "measured": ["Measured at an unlisted temperature: a = 6.448 Å and c = 10.003 Å (Zeitschrift für Metallkunde 50, 534, 1959; COD 1522867). The relaxed volume is 1.3% smaller. In the measured cell, the relaxed fractional coordinates put every atom within 0.05 Å of its measured place.", "The measured Debye temperature is 304 K, by heat capacity, on a cluster of single crystals (Ryżyńska et al., The Journal of Physical Chemistry C, 2021).", "The measured electron–phonon coupling is 0.49, by McMillan's formula from the critical temperature, on a cluster of single crystals (Ryżyńska et al., The Journal of Physical Chemistry C, 2021).", "The measured superconducting critical temperature is 1.6 K, by magnetisation and heat capacity (Ryżyńska et al., Journal of Physical Chemistry C, 2021).", "Measured: volume 17.33 Å³/atom (diffraction)."], "notes_on_the_results": {"notes": ["The formation energy is relative to fcc Pd (ferromagnetic in r²SCAN, unlike the real metal; the moments lower it by about 10 meV per atom) and α-Ga.", "The relaxed crystal is itself among the listed phases, one from the Materials Project, and the Materials Project or the COD lists a sample in its space group.", "No moments survive from a start with parallel spins.", "Its electrons could fill whole bands, but these overlap the next by at least 0.74 eV."]}, "run_times": {"relaxation_and_ground_state": ["r²SCAN single point, 4 runs (12 atoms): from 10 s (200 k-points, light settings) to 17 s (432 k-points) on 4 vCPUs (AMD EPYC), summing to 53 s.", "r²SCAN relaxation (12 atoms, 200 k-points, 5 steps): 9 s on 16 vCPUs (AMD EPYC).", "r²SCAN single point with band energies (12 atoms, 6×6×6 k-mesh, bands at 106 k-points): 11 s on 16 vCPUs (AMD EPYC).", "Together these used 8.9 vCPU-minutes."]}}